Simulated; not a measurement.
{"formula": "AcNp2O8", "space_group": "C2/m", "property": "phonon spectrum", "method": {"name": "harmonic phonons by finite displacements in r²SCAN", "program": "The DFT code for the forces and phonopy 4.13 for the interpolation, with our own scripts for the force constants and sums", "known_error": "Our tests against measurement had no spectrum whose electrons changed their state."}, "notes": ["Wavevectors q are in the reciprocal axes of the conventional cell.", "The vibrations are calculated without spin–orbit coupling, which can shift them with such heavy atoms.", "We haven't tested the vibrations of any compound of Np, Pu, Am or Cm against measurement.", "The remaining notes are on the crystal's structure and ground state.", "A partly filled 5f shell has several states in r²SCAN, and a calculation can end in one that is up to 0.1 eV per atom above the lowest, with another gap and another ranking of the magnetic orders.", "The ground state's moments on neptunium are the spins alone, without the orbital moments that spin–orbit coupling brings. The real moments on neptunium, and their order, may be quite different, or they may vanish.", "r²SCAN can give a metal moments that are too large, or that the real one lacks, and can choose the wrong order."], "caution": "Some of these results are doubtful; see the notes after them.", "values": {"has_imaginary_modes": null, "highest_frequency_cm-1": null, "mean_frequency_cm-1": null, "zero_point_energy_meV_per_atom": null, "vibrational_entropy_J_per_K_mol_atoms": null, "isochoric_heat_capacity_J_per_K_mol_atoms": null}, "structure": {"cell": {"a": 10.257, "b": 7.699, "c": 4.53, "beta": 98.68}, "sites": [["Ac", "2a", 0, 0, 0], ["Np", "4i", 0.3664, 0, 0.7164], ["O", "4i", 0.175, 0, 0.6939], ["O", "4i", 0.428, 0, 0.2283], ["O", "8j", 0.1282, 0.2598, 0.2614]], "relaxed_in": "r²SCAN", "starting_structure": "a calculated one from the Alexandria database"}, "ground_state": {"method": "r²SCAN", "program": "dft", "energy_above_hull_meV_per_atom": 69, "magnetic_order": "ferromagnetic", "kind_of_order_is_decided_in_this_method": false}, "notes_on_the_results": {"notes": ["The spectrum isn't settled, since shifts of the atoms by about 0.003 Å changed the energy or the moments by more than harmonic forces allow.", "So the following numbers, which the forces give all the same, don't count as values. They may be far off, and show neither that the crystal is stable nor that it would distort. They were found by frozen waves at 6 distinct wavevectors, interpolated by phonopy from a superlattice that is at least 9 Å across. The lowest mode is 359i cm⁻¹ at Γ.", "At Γ the optical modes are at 359i, 58, 80, 105, 109, 117, 134, 145, 146, 207, 222 (×2), 225, 258, 282, 288, 290, 302, 328, 346, 354, 370, 400, 424, 450, 535, 542, 718, 734 and 786 cm⁻¹. The whole spectrum's top is 840 cm⁻¹.", "On the zone's boundary, where a wave doubles the cell, the lowest mode at each point is 207i cm⁻¹ at q = (1, 0, 0), 125i cm⁻¹ at q = (1/2, 1/2, 0), 120i cm⁻¹ at q = (1, 0, 1/2), 72i cm⁻¹ at q = (1/2, 1/2, 1/2) and 50i cm⁻¹ at q = (0, 0, 1/2).", "With every imaginary mode, which is 5.3% of all, taken as a real one of the same size, the sums over the zone give a mean frequency of 285 cm⁻¹, a zero-point energy of 53.1 meV per atom, and at 298 K an entropy of 27.0 and a heat capacity of 20.6 J/(K·mol of atoms). The lowest gap in the spectrum runs from 424 to 450 cm⁻¹.", "The remaining notes are on the crystal's structure and ground state.", "The magnetic order is undecided, since the lowest states are too close to rank with confidence.", "The ground state's Fermi level lies about 0.2 eV above a gap of about 0.7 eV, with 1 electron between them for every 11 atoms, and less than 0.1 eV below a gap of about 0.8 eV, with 1 hole between them for every 11 atoms. r²SCAN puts the filled 5f levels of neptunium too high and the empty ones too low, which can close a gap, and then makes its magnetic order unreliable. Such salts are usually insulators, so the real crystal may well have a gap."]}, "run_times": {"this_property": ["r²SCAN single point, 91 runs (spin-polarised): from 80 s (11 atoms, 384 k-points) to 20 min (22 atoms, 192 k-points) on 16 vCPUs, summing to 12 h.", "r²SCAN single point (22 atoms, 192 k-points, spin-polarised): 5.5 min on 32 vCPUs (Intel Xeon).", "phonopy, phonon spectrum and thermal properties from given force constants (11 atoms): 3 s on 4 vCPUs (AMD EPYC).", "Together these used 202 vCPU-hours."]}}